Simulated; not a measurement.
{"formula": "ZrFe4P12", "space_group": "Im-3", "property": "Mössbauer parameters", "of": {"nucleus": "57Fe"}, "method": {"name": "r²SCAN", "program": "dft", "known_error": "In our tests its isomer shifts missed 37 measured ones by 0.07 mm/s on average, and its splittings were typically a quarter off, but far more in FeSi, FeP and FeSe and where d orbitals are nearly degenerate."}, "notes": ["The parameters are for atoms at rest. Velocities are for the γ ray of 14.41 keV. The splitting has the sign of eQVzz, for the excited level's tabulated quadrupole moment Q of +160 mb (Stone, IAEA, INDC(NDS)-0833, 2021).", "The isomer shift is against α-iron, at room temperature, from the density at the nucleus by a straight line that is fitted to the measured shifts of 37 sites.", "The remaining notes are on the crystal's structure and ground state.", "r²SCAN puts the magnetic metals Cr, Fe and Co too low in energy beside many of their compounds, so one that has been made can seem unstable, most of all where that element is among its competing phases."], "structure": {"cell": {"a": 7.72}, "sites": [["Zr", "2a", 0, 0, 0], ["Fe", "8c", 0.25, 0.25, 0.25], ["P", "24g", 0, 0.1485, 0.3479]], "relaxed_in": "r²SCAN", "starting_structure": "a calculated one from the Alexandria database"}, "values": {"sites": {"Fe": {"isomer_shift_mm_per_s": -0.05, "quadrupole_splitting_mm_per_s": 0.68, "Vzz_1e21_V_per_m2": 4.1, "asymmetry": 0, "Vzz_axis": "along ⟨111⟩"}}}, "ground_state": {"method": "r²SCAN", "program": "dft", "energy_above_hull_meV_per_atom": 68, "magnetic_order": "none"}, "notes_on_the_results": {"notes": ["By Löwdin's projections, Fe's d orbitals hold 7.12 electrons, and dxy + dx²−y² − (dxz + dyz)/2 − dz² is +0.04, with z along the axis of Vzz. These counts move charge from anions to cations, so they compare only between sites with like neighbours, and to about 0.03 electron. A positive imbalance makes Vzz more positive, but uneven p orbitals, which aren't counted, often outweigh it."]}, "run_times": {"this_property": ["r²SCAN single point with electric field gradients (17 atoms, 864 k-points): 11 s on 16 vCPUs (Intel Xeon).", "r²SCAN single point with electric field gradients (17 atoms, 8×8×8 k-mesh): 33 s on 4 vCPUs (Intel Xeon).", "r²SCAN single point (17 atoms, 8×8×8 k-mesh): 23 s on 4 vCPUs (Intel Xeon).", "Together these used 6.7 vCPU-minutes."]}}